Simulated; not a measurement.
{"formula": "LaMg2As2", "space_group": "P-3m1", "property": "relaxed structure and formation energy", "method": {"name": "r²SCAN", "program": "dft", "known_error": "On compounds other than oxides and halides in our tests, it missed measured formation enthalpies by 0.06 eV per atom and volumes by 1.6% on average. Its competing phases and elements may have used any of our builds. Put on one zero, their energies agreed within 0.13 meV per atom in nine of ten, but about one magnetic run in fifty ended in another state."}, "notes": ["A learned potential took the relaxation's first steps, and DFT finished it. No distortion of lower symmetry was looked for, except any that an order of spins or orbitals brings, so the crystal may be unstable against one.", "The hull is built from a list of measured and predicted phases of these elements, in the same method. Most of those were relaxed by a learned potential and then loosely by DFT, which in a few left the potential's cell as it was.", "The states at the Fermi level are averaged over about 0.1 eV.", "The formation energy is relative to double hcp La, hcp Mg and black As (not its usual form).", "Our list of phases has no other structure of this formula, so none was compared."], "values": {"formation_energy_eV_per_atom": -1.122, "energy_above_hull_meV_per_atom": 10, "cohesive_energy_eV_per_atom": 3.74, "band_gap_eV": 0.0, "states_at_fermi_level_per_eV_per_atom": 0.35, "unenhanced_sommerfeld_coefficient_mJ_per_K2_per_mol_of_atoms": 0.82, "density_g_per_cm3": 4.65, "volume_Å3_per_atom": 24.11, "magnetic_order": "none", "dimensions_of_bonding": 3, "is_polar": false, "nearest_neighbours_Å": {"Mg–As": 2.64, "La–As": 3.16}, "neighbours": {"La": "6 As at 3.16 Å and 6 Mg at 3.67 Å [LaAs₆ octahedron]", "Mg": "4 As (3 at 2.64 and 1 at 2.71 Å), 3 Mg at 3.19 Å and 3 La at 3.67 Å [MgAs₄ tetrahedron]", "As": "4 Mg (3 at 2.64 and 1 at 2.71 Å) and 3 La at 3.16 Å"}, "lowest_mixture_of_other_formulas": [{"formula": "Mg3As2", "space_group": "Ia-3", "share_of_atoms": 0.5, "formation_energy_eV_per_atom": -0.794, "structure_is_from": "the Materials Project"}, {"formula": "LaAs", "space_group": "Fm-3m", "share_of_atoms": 0.4, "formation_energy_eV_per_atom": -1.838, "structure_is_from": "the Materials Project"}, {"formula": "Mg", "share_of_atoms": 0.1}], "energy_above_that_mixture_meV_per_atom": 10}, "structure": {"cell": {"a": 4.375, "c": 7.273}, "sites": [["La", "1a", 0, 0, 0], ["Mg", "2d", "1/3", "2/3", 0.3663], ["As", "2d", "1/3", "2/3", 0.7394]], "relaxed_in": "r²SCAN", "before_relaxation": {"source": "a calculated one, made by putting other elements into a structure from the Materials Project or the Crystallography Open Database and relaxing it with the learned potential PET-OMat", "space_group": "P-3m1", "cell": {"a": 4.399, "c": 7.285}, "sites": [["La", "1a", 0, 0, 0], ["Mg", "2d", "1/3", "2/3", 0.3636], ["As", "2d", "1/3", "2/3", 0.7416]]}}, "notes_on_the_results": {"notes": ["Through its 6 As, La shares edges with 6 La and 6 Mg, and corners with 12 Mg. Through its 4 As, Mg shares edges with 3 La and 3 Mg, and corners with 6 La and 6 Mg (Mg–As–Mg 112°).", "The relaxed crystal is itself among the listed phases, one from Alexandria.", "No lower state came from starting with parallel or opposed spins."]}, "run_times": {"relaxation_and_ground_state": ["r²SCAN single point, 8 runs: from 8 s (5 atoms, 320 k-points, light settings) to 13 s (5 atoms, 847 k-points) on 4 vCPUs (AMD EPYC), summing to 77 s.", "r²SCAN single point, 2 runs (10 atoms, spin-polarised, light settings): 6 s (160 k-points) and 11 s (256 k-points) on 16 vCPUs (AMD EPYC).", "r²SCAN relaxation (5 atoms, 375 k-points, 4 steps): 13 s on 4 vCPUs (AMD EPYC).", "r²SCAN single point with band energies (5 atoms, 450 k-points, bands at 237 k-points): 18 s on 4 vCPUs (AMD EPYC).", "Together these used 12 vCPU-minutes."]}}